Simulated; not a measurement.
{"formula": "Cd3SeS2", "space_group": "Fdd2", "property": "point defect", "of": {"defect": "N on Se's site"}, "method": {"name": "r²SCAN+rVV10 supercell at one k-point, searched from several starting structures in PBEsol, corrected for its size, and set against HSE06's band edges", "program": "VASP 6.6.1, with our DFT code for the band edges and the permittivity, and pydefect 0.10.1 for the correction", "known_error": "Twenty-four acceptors' levels were 0.26 eV from measured ones on average, and mostly too deep, and localised holes were up to 0.8 eV too deep; formation energies were 0.5 eV off for Schottky and Frenkel pairs, nearly all in halides, and a like calculation of neutral oxygen vacancies was 0.8 eV off."}, "notes": ["Charges from +3 to −1 were calculated, in a supercell of 72 atoms whose images lie 11.9 Å apart. There, at one mean-value k-point, away from Γ, VASP relaxed 15 defect structures with PBEsol, and then, with r²SCAN+rVV10, the best at each charge that the defect held. A relaxation stops, often at its first step in the second functional, once it is predicted to gain under 4 meV more in the first or 8 meV in the second, and that gain is counted. One that runs out of steps may have up to 50 meV left. The size correction (after Kumagai and Oba) uses a static permittivity of 9.3.", "N₂ is taken as no richer than at 1000 K and 1 bar, and all else is at 0 K.", "Only the nearest neighbours are listed, so longer bonds may be left out.", "The remaining notes are on the crystal's structure and ground state.", "The gap in r²SCAN+rVV10 is typically 20 to 30% too narrow, by our tests."], "caution": "Some of these results are doubtful; see the notes after them.", "values": {"host_band_gap_eV": 1.89, "stable_charges": [0, -1], "further_charges_may_be_stable": true, "transition_levels": [{"charges": "0/-1", "above_valence_band_eV": 0.46, "below_conduction_band_eV": 1.43, "kind": "hole localised at the defect"}], "formation_energy_with_fermi_level_at_valence_band_top_eV": {"+1": 4.01, "0": 3.49, "-1": 3.95}, "formation_energy_with_fermi_level_in_mid_gap_eV": 3.01, "growth_for_these_energies": {"favours_the_defect": "most", "chemical_potentials_from_elements_at_0_K_eV": {"N": -1.03, "Se": -1.45}, "in_equilibrium_with": ["elemental Cd", "N₂ gas at 1000 K and 1 bar", "solid CdSe from the Materials Project"]}, "unpaired_electrons": {"0": 1, "-1": 0}}, "structure": {"cell": {"a": 8.391, "b": 25.18, "c": 11.857}, "sites": [["Cd", "16b", 0.0003, 0.2462, 0], ["Cd", "16b", 0.007, 0.0815, 0.5045], ["Cd", "16b", 0.0073, 0.4174, 0.5066], ["Se", "16b", 0.0007, 0.3317, 0.1283], ["S", "8a", 0, 0, 0.1292], ["S", "8a", 0, 0, 0.6293], ["S", "16b", 0.0004, 0.1656, 0.1284]], "relaxed_in": "r²SCAN+rVV10", "starting_structure": "a calculated one from the Alexandria database"}, "ground_state": {"method": "r²SCAN+rVV10", "program": "our DFT code", "energy_above_hull_meV_per_atom": 5, "magnetic_order": "none"}, "notes_on_the_results": {"notes": ["Aligned by the mean electrostatic potential, HSE06's valence-band top lies 0.33 eV below r²SCAN+rVV10's, and its conduction-band bottom 0.25 eV above r²SCAN+rVV10's, whose gap is 1.31 eV with the supercell's settings. Unless it is said below, a deep level stays put while those edges move, so its depth changes by that edge's shift.", "At the level (0/−1) the hole is localised on a single N (one with 4 Cd neighbours). Its energy is taken from the orbital that it empties, in the distorted cell with that orbital filled, since r²SCAN would spread it out, and moves with the valence-band top from r²SCAN to HSE06. In our tests holes that spread this far over their neighbours came out 0.2 to 0.3 eV too deep in a cell of the usual size. It isn't known whether the defect can turn positive, since no starting structure put a second hole into the first one's distortion.", "At a charge of −1, it has 4 Cd at 2.17 Å, where Se had 4 Cd at 2.63 Å. At a charge of 0 the defect has the localised hole. 42% of its orbital is on one N, with 7% on one Cd nearby. The N's 4 bonds to Cd, of 2.17 Å, lengthen by between 0.04 and 0.09 Å.", "At a charge of +1 it or the atoms near it can rearrange, but the best such structure that was found misses being stable by 0.52 eV where it comes nearest: it has 4 Cd at 2.10 to 2.17 Å, where Se had 4 Cd at 2.63 Å, and 2 S atoms have moved 1.1 Å off their sites, and two S have formed a bond of 2.12 Å.", "These energies put the crystal 5 meV per atom above its competing phases of other formulas, which is within the functional's error, so it is taken as level with them, which narrows the chemical potentials' range or fixes them.", "The following capture's numbers are only for information, and aren't settled, since the carrier is loosely trapped, and in GaN such a one's emission came out 0.8 eV too low. At a charge of 0 the defect can capture an electron from the conduction-band bottom, which frees 1.43 eV. The atoms then move, by 3.6 amu^½ Å in mass-weighted distance, and give 0.28 eV to phonons, so the emission peaks at 1.15 eV. Of that relaxation, 0.09 eV is the correction for the cell's size, mostly for the ions' polarisation beyond it. The motion and its forces are only those within the cell. By the forces that set off that motion, the phonons' mean energy is 24 meV, and so the Huang–Rhys factor is 11. That makes the band 0.19 eV wide at half its height in the cold, and 0.29 eV at 300 K. The two states' parabolas cross 1.2 eV up, which is the classical barrier to capture without light. Any error in HSE06's gap passes into these energies."]}, "run_times": {"this_property": ["Our DFT code, r²SCAN single point (24 atoms, 25 k-points): 76 s on 4 vCPUs (AMD EPYC).", "Our DFT code, r²SCAN single point (24 atoms, 75 k-points): 25 s on 16 vCPUs (AMD EPYC).", "Our DFT code, r²SCAN single point with band energies (24 atoms, 25 k-points, bands at 33 k-points): 31 s on 16 vCPUs (AMD EPYC).", "Our DFT code, r²SCAN single point with band energies (24 atoms, 25 k-points, bands at 4 k-points): 43 s on 4 vCPUs (AMD EPYC).", "Our DFT code, HSE06 single point (24 atoms, 32 k-points): 5.1 min on 32 vCPUs (AMD EPYC).", "Our DFT code, r²SCAN single point with band energies (24 atoms, 32 k-points, bands at 4 k-points): 32 s on 4 vCPUs (AMD EPYC).", "Our DFT code, r²SCAN DFPT Γ-point phonons, permittivity and Born charges with their ground state (24 atoms, 48 k-points, 160-point k-mesh for the density and further k-points of its own for the field's response): 8.0 min on 16 vCPUs (AMD EPYC).", "pydefect, finite-size charge corrections, 21 runs: 2 to 4 s each on 4 vCPUs, summing to 50 s.", "Its runs, timed or not, include those on the perfect crystal, and any on an element, but not those behind its hull of competing phases."]}}